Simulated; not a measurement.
{"formula": "In2CrF5", "space_group": "C2/m", "property": "effective masses", "method": {"name": "r²SCAN+U+rVV10 without spin–orbit coupling or phonons, as the bare bands' conductivity masses, averaged over each edge's carriers at 300 K", "program": "The DFT code and BoltzTraP2 26.3.1", "known_error": "We have no test on magnets, whose masses depend strongly on the functional and the U."}, "notes": ["A carrier's mass is the harmonic mean over directions.", "The distance to the next band is the least at one k-point, among the states within 0.1 eV of the edge.", "Spin–orbit coupling on its heavy atoms can change the masses markedly.", "The moments are held in their order, which a real crystal may have lost at 300 K. Another order, even of nearly the same energy, can halve or double a heavy mass.", "These masses can depend strongly on the U, and with the same U two codes differed by a quarter in one of our tests. Real carriers in such a crystal may hop as small polarons, which are left out.", "The remaining notes are on the crystal's structure and ground state.", "In our tests on five chlorides and bromides, the gap in r²SCAN with a U was up to 1.5 eV too narrow. We have tested no fluoride, whose gap may be several eV too narrow.", "r²SCAN+U+rVV10 can choose the wrong magnetic order, or give one to a crystal that really has none."], "structure": {"cell": {"a": 10.682, "b": 6.545, "c": 3.861, "beta": 100.71}, "sites": [["In", "4i", 0.3352, 0, 0.3159], ["Cr", "2a", 0, 0, 0], ["F", "2c", 0, 0, 0.5], ["F", "8j", 0.1317, 0.2001, 0.071]], "relaxed_in": "r²SCAN+U+rVV10 (U = 1 eV on Cr)", "starting_structure": "a calculated one from the Alexandria database"}, "values": {"electron_mass_mₑ": 1.4, "electron_masses_by_direction_mₑ": {"along c": 0.52, "normal to the bc plane": 10, "along b": 11}, "electron_density_of_states_mass_mₑ": 3.5, "effective_density_of_conduction_states_at_300_K_per_cm3": 1.6e+20, "distance_to_the_next_conduction_band_of_its_spin_eV": 0.34, "hole_mass_mₑ": 1.3, "hole_masses_by_direction_mₑ": {"at 22° from the normal to the ab plane": 0.59, "at 3° from [10−1]": 2.3, "along b": 4.9}, "hole_density_of_states_mass_mₑ": 3.0, "effective_density_of_valence_states_at_300_K_per_cm3": 1.3e+20, "distance_to_the_next_valence_band_of_its_spin_eV": 0.24}, "ground_state": {"method": "r²SCAN+U+rVV10", "program": "dft", "energy_above_hull_meV_per_atom": 48, "magnetic_order": "antiferromagnetic"}, "notes_on_the_results": {"notes": ["The magnetic cell is twice as large as the crystal's primitive cell. That folds the bands, so the next band can be the same one, brought from another wavevector.", "The remaining notes are on the crystal's structure and ground state.", "Another structure of this formula, one built by analogy with a form of In₂VF₅, in space group P-1, lies 34 meV per atom below the crystal."]}, "run_times": {"this_property": ["r²SCAN+U+rVV10 single point with band energies, 6 runs (16 atoms, 180 k-points, spin-polarised): from 15 s (bands at 2 k-points) to 72 s (bands at 320 k-points) on 16 vCPUs (AMD EPYC), summing to 4.2 min.", "BoltzTraP2, band interpolation and Boltzmann transport (16 atoms, 8 bands, 625 irreducible k-points): 17 s on 4 vCPUs (AMD EPYC).", "Together these used 69 vCPU-minutes."]}}